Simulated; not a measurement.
{"formula": "Y0.5In1.5O3", "space_group": "Ia-3", "property": "random alloy", "of": {"alloy": "(Y1-xInx)2O3", "x": 0.75}, "method": {"name": "r²SCAN on a special quasirandom cell of 120 atoms, at 0 K and without the entropy of mixing; the gap is HSE06's without spin–orbit coupling, self-consistent on one k-point, plus what a dense mesh adds in the end members, and with degenerate band edges averaged", "program": "The DFT code, and icet 4.0 for the arrangement", "known_error": "In our tests on 31 oxides and halides of Zn, Cd, Ga, In, Ge, Sn or Sb, HSE06's gap was nearly always narrower than the measured one, by 0.55 eV on average; in 15 alloys, mostly of tetrahedral semiconductors, its bowing was 0.2 eV off on average."}, "notes": ["The distances are means over each shared site's 6 nearest atoms.", "Y is spread evenly over 2 kinds of site, though real atoms may prefer one.", "The formation energy is relative to hcp Y (ferromagnetic in r²SCAN, unlike the real metal; the moments lower it by about 40 meV per atom), tetragonal In and O₂ molecules.", "Our list of phases has no other structure of this formula, so none was compared."], "structure": {"cell": {"a": 10.278}, "sites": [[{"Y": 0.25, "In": 0.75}, "8a", 0, 0, 0], [{"Y": 0.25, "In": 0.75}, "24d", 0.2832, 0, 0.25], ["O", "48e", 0.0962, 0.1409, 0.6312]], "relaxed_in": "r²SCAN", "starting_structure": "one between the relaxed Y2O3 and In2O3, both begun in the structure of Y2O3, which is a measured one from the Crystallography Open Database"}, "values": {"band_gap_eV": 3.24, "band_gap_with_spin_orbit_eV": 3.24, "gap_type": "direct", "valence_top_at": "Γ", "conduction_bottom_at": "Γ", "bowing_at_this_x_eV": 0.69, "end_members_gaps_in_this_structure_eV": {"Y2O3": 5.65, "In2O3": 2.6}, "mixing_energy_meV_per_atom": 25.5, "interaction_parameter_eV_per_shared_site": 0.34, "formation_energy_eV_per_atom": -2.331, "density_g_per_cm3": 6.48, "volume_Å3_per_atom": 13.57, "volume_above_vegards_law_percent": 0.2, "mean_nearest_neighbour_distances_Å": {"Y–O": 2.26, "In–O": 2.2}}, "ground_state": {"method": "r²SCAN", "program": "dft", "energy_above_hull_meV_per_atom": 25}, "notes_on_the_results": {"notes": ["The structure is the supercell's average, in Y2O3's symmetry, and the atoms lie up to 0.12 Å from its sites. A learned potential took the relaxation's first steps, and DFT finished it."]}, "run_times": {"this_property": ["The learned potential PET-MAD, first guess at the structure, which DFT may not use, 2 runs (40 atoms): 11 to 13 s each on 4 vCPUs.", "r²SCAN single point, 6 runs (40 atoms): from 15 s (4×4×4 k-mesh) to 59 s (3×3×3 k-mesh, spin-polarised) on 4 vCPUs, summing to 3.6 min.", "r²SCAN single point (40 atoms, 5×5×5 k-mesh): 11 s on 16 vCPUs (Intel Xeon).", "r²SCAN relaxation, 5 runs: from 9 s (40 atoms, 3×3×3 k-mesh, 2 steps) to 9.8 min (120 atoms, 2×2×2 k-mesh, 5 steps) on 16 vCPUs, summing to 12 min.", "r²SCAN single point with band energies, 2 runs (40 atoms, 3×3×3 k-mesh): 2 s (bands at 12 k-points) and 3 s (bands at 26 k-points) on one H100 GPU.", "r²SCAN single point with band energies, 2 runs: 28 s (40 atoms, 3×3×3 k-mesh, bands at 25 k-points) and 11 min (120 atoms, 1 k-point, bands at 14 k-points) on 16 vCPUs (Intel Xeon).", "r²SCAN single point with band energies, 3 runs (40 atoms): from 17 s (3 k-points, bands at 3 k-points) to 22 s (3×3×3 k-mesh, bands at 2 k-points) on 4 vCPUs (Intel Xeon), summing to 57 s.", "The learned potential PET-MAD, relaxations of the shaken end members, with the choice of their supercell (120 atoms): 39 s on 4 vCPUs (Intel Xeon).", "HSE06 single point with band energies, 3 runs (40 atoms, bands at 3 k-points): from 2.3 min (3 k-points) to 2.9 min (2×2×2 k-mesh) on 16 vCPUs, summing to 7.9 min.", "HSE06 single point with band energies (40 atoms, 3×3×3 k-mesh, bands at 3 k-points): 1.8 min on 32 vCPUs (AMD EPYC).", "icet and the learned potential PET-MAD, search for a special quasirandom structure, and its relaxation to start DFT from (120 atoms): 41 s on 4 vCPUs (Intel Xeon).", "r²SCAN+SOC single point with band energies, 2 runs (40 atoms, 3 k-points, bands at 3 k-points): 96 s to 1.8 min each on 16 vCPUs.", "HSE06 single point with unfolded bands (120 atoms, 1 k-point, bands at 3 k-points): 60 min on 16 vCPUs (Intel Xeon).", "Together these used 26 vCPU-hours and 5 s of an H100.", "Its runs, timed or not, include those on its pure end members."]}}